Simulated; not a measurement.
{"formula": "La2InRhO6", "space_group": "P2_1/c", "property": "orbital make-up of the electronic states", "method": {"name": "r²SCAN, with Löwdin's projections of the states", "program": "our DFT code", "known_error": "In our tests on 61 crystals, our DFT code and VASP agreed within 0.05 eV on a centre and 1 point on a share nine times in ten, but another choice of orbitals often changes a share by 10 to 60% of itself, and typically moves a centre by 0.1 eV, or by 0.3 for an early metal's d and 0.7 for a metal's p."}, "notes": ["Our DFT code projects the states on free atoms' orbitals, made orthogonal by Löwdin's method, and our own script averages over energy, so counts and shares are approximate.", "A shell's centre is the mean energy of the middle 80% of its filled states, over all its element's atoms, and its marks are the means around their 10% and 90% points. Its count includes its share of the bonds, so a formally empty shell has one too.", "What a shell has below the lowest energy that is counted, as in the 2s bands of N, O and F, is left out, so its count can be short.", "Energies are from the valence-band top, and states are counted down to −12 eV, or −17 for In 5s. A shell may have gaps between its marks, so its centre is a mean and needn't be a level. Weight in a distant band can pull a mark far out, and the centre too.", "The shares of the highest filled and the lowest empty state are means over any states that are degenerate with them. Those within 0.3 eV can differ, since a flatter band nearby can outweigh that state.", "The rest of the states lies in shells that aren't named, such as most elements' outer s, or in no orbital, as between the atoms. Most metals' empty p shells aren't projected on, so their neighbours' counts and shares take in part of that weight.", "The d shell of La is wide enough to take in part of the neighbours' states, so its weight in the filled states can be too high.", "The f shell of La is empty in the free atom, so its count is mixed in from other states, and its weight in the filled states depends much on the projection.", "These states are calculated without spin–orbit coupling, which would split In 5p.", "The remaining notes are on the crystal's structure and ground state.", "The gap of an oxide of Zn, Cd, In or tetravalent Sn in r²SCAN is often half the real one."], "values": {"filled_shells": {"La 5d": {"electrons_per_atom": 1.1, "centre_eV": -3.83, "lower_mark_eV": -5.7, "upper_mark_eV": -1.8}, "La 4f": {"electrons_per_atom": 0.2, "centre_eV": -2.85, "lower_mark_eV": -4.9, "upper_mark_eV": -0.8}, "In 5s": {"electrons_per_atom": 0.5, "centre_eV": -6.52, "lower_mark_eV": -7.1, "upper_mark_eV": -2.8}, "In 5p": {"electrons_per_atom": 0.7, "centre_eV": -4.62, "lower_mark_eV": -5.7, "upper_mark_eV": -2.1}, "Rh 4d": {"electrons_per_atom": 7.3, "centre_eV": -2.21, "lower_mark_eV": -5.3, "upper_mark_eV": -0.2}, "O 2p": {"electrons_per_atom": 4.8, "centre_eV": -3.38, "lower_mark_eV": -5.5, "upper_mark_eV": -1.6}}, "shares_within_0.3_eV_of_the_valence_band_top_percent": {"Rh 4d": 60, "O 2p": 34, "La 5d": 2, "La 4f": 1, "the rest": 2}, "shares_within_0.3_eV_of_the_conduction_band_bottom_percent": {"Rh 4d": 52, "O 2p": 22, "In 5s": 9, "La 5d": 3, "La 4f": 2, "In 5p": 1, "the rest": 11}, "shares_of_the_highest_filled_state_percent": {"Rh 4d": 57, "O 2p": 39, "La 5d": 1, "La 4f": 1, "the rest": 1}, "shares_of_the_lowest_empty_state_percent": {"Rh 4d": 52, "O 2p": 22, "In 5s": 10, "La 5d": 3, "La 4f": 1, "the rest": 12}}, "structure": {"cell": {"a": 5.643, "b": 5.835, "c": 9.778, "beta": 124.56}, "sites": [["La", "4e", 0.2655, 0.0552, 0.7503], ["In", "2a", 0, 0, 0], ["Rh", "2d", 0.5, 0, 0.5], ["O", "4e", 0.1543, 0.0326, 0.2562], ["O", "4e", 0.257, 0.698, 0.0524], ["O", "4e", 0.3612, 0.2071, 0.0543]], "relaxed_in": "r²SCAN", "starting_structure": "a calculated one from the Alexandria database"}, "ground_state": {"method": "r²SCAN", "program": "our DFT code", "energy_above_hull_meV_per_atom": 13, "magnetic_order": "none"}, "run_times": {"this_property": ["Our DFT code, r²SCAN single point with density of states (20 atoms, 75 k-points, 700-point k-mesh for the density of states): 39 s on 16 vCPUs (AMD EPYC)."]}}